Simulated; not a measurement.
{"title": "SnCl₂ leaving (*Si)₂SnCl₂, on Si(100)-(2×1), with one Cl on each dimer atom (after 1 Cl₂)", "sort": "desorption of a product", "process": "chemical etching, by neutral molecules or atoms in a vacuum, with no ions, light or solvent", "equation": "(*Si)₂SnCl₂ → the surface without it + SnCl₂(g)", "notation": "A star marks an atom that is bound to the rest of the solid, a dot a dangling bond, and (g) one molecule or atom in the gas.", "surface": "Si(100)-(2×1), with one Cl on each dimer atom. Sn took the place of the reacting Si atom. The surface had already been through (*Si)₂(*SiCl)SnCl + Cl₂(g) → (*Si)₂SnCl₂ + *SiCl₂. Each earlier step gave the lowest such product that a search found, whatever its barrier.", "series": [{"series": "A surface atom desorbs with its end groups (the surface: Si(100)-(2×1), with one Cl on each dimer atom; the site: 1; the atom's end groups: Cl₂; the atom's bonds to the solid: 2; the earlier steps: 1 × Cl₂; what leaves with it: Cl₂)", "what_changes": "the reacting element", "here": "Sn"}, {"series": "A surface atom desorbs with its end groups (the surface: Si(100)-(2×1), with one X on each dimer atom; the site: 1; the atom's end groups: X₂; the atom's bonds to the solid: 2; the earlier steps: 1 × X₂; the reacting element: Sn; what leaves with it: X₂)", "what_changes": "the halogen X", "here": "Cl"}], "method": {"slab": "The slab was cut from the bulk crystal, with 7 atomic layers and an H-capped back. The lowest 2 layers and their H are held. For this record DFT relaxed all but the 32 held atoms of the slab's 82 (SnSi₅₅H₁₆Cl₁₀), in a periodic cell of 10.87 by 10.87 Å at 90° (1.18 nm²) that is 25 Å high. The cell's sides and the held atoms' places were set beforehand, with our DFT code, another plane-wave PAW code.", "dft": "Plane-wave PAW DFT in VASP 6.6.1, with a cutoff of 500 eV, a 2×2 mesh of k-points shifted from Γ by 0.5 and 0.5 of a step, Gaussian smearing of 0.01 eV and a dipole correction. Each gas is one molecule in a box, at the same cutoff. The PAW datasets are VASP's Cl_h, H_GW, Si and Sn_d, whose projectors are applied in real space on slabs. Structures were converged on r²SCAN+rVV10's own forces, to 0.03 eV/Å unless a doubt says otherwise, by our optimiser, in which a learned potential only chooses the next point. Each energy is then a single point from a fresh start, with its total moment held at a whole number. Where a closed shell on a slab had orbitals that polarise easily, or a narrow gap, a start with opposed moments was tried too, and a triplet if that won, if the gap was narrow or, in r²SCAN+rVV10, if one atom had filled and empty levels close together. A molecule with a small gap was tried at other total moments. Other methods began from r²SCAN+rVV10's moments, and on a slab kept an open shell's total. The lowest state is given, and that search can miss a lower one. The values in HSE06-D3(BJ), rev-vdW-DF2 and RPBE are such single points on r²SCAN+rVV10's structures, and not those methods' own minima or saddles. RPBE has no dispersion term, so can put a state that dispersion binds, as it does a large adsorbed molecule, far too high. Short launches in RPBE start each run, seed its spins, and print the charges of r²SCAN+rVV10's orbitals, which they then hold still. Their energies and forces, of which VASP can warn, aren't used. HSE06's exact exchange is on VASP's coarser grid (PRECFOCK = Fast), which by an estimate puts about 1% of such cases off by 0.02 to 0.05 eV, or over 10% of a small value.", "search": "Paths were searched with the potential PET-MAD (PET-MAD-S 1.6, learned from r²SCAN without spin), with D3(BJ) added. From 2 choices of reacting atoms it relaxed 240 poses with the bonds half made, tried to climb from 2 of them to saddles, and drove the bonds from 78 other starts, and found 0 paths. The choices were of these sorts: directly; with its two neighbours drawn together. A path, or another reaction altogether, may exist. Beside those counts, a second search from 22 new starts, with another learned potential, offered DFT no further path. The lowest product was also sought by a second search, from new starts.", "zero_point_terms": "They are harmonic, from the vibrations of 12 atoms at and around the reacting bonds, with all the others held. DFT's are from central differences of 0.03 Å, which soften the turning of an X–H, so that a free H₂'s or HF's reads up to about 200i cm⁻¹. "}, "known_errors": ["Against seven measured activation energies of eliminations from silanes, halodisilanes and germanes in the gas, r²SCAN+rVV10 with zero-point terms was off by 0.18 eV on average (8%), and missed our mark on the changes between like reactions (0.28 eV off, or about 100% of their mean size). On those molecules ωB97M-V (7%) and CCSD(T) (5%) met our marks. Taking SiF₂, SiCl₂, GeCl₂ or GeBr₂ out of a whole dimer on a perfect (100) terrace needed about twice the energy that their measured desorption temperatures imply (2.1 eV or 93% more, for an assumed prefactor of 10¹⁴ per second), which missed our mark, so a real face probably loses them by another route. These checks, and any counts of repeated searches, are from calculations in our DFT code, another code. The quickest 26 of 28 steps that were searched afresh in both codes had the same sort of outcome, though in one a search found only a part of the path. Their r²SCAN+rVV10 barriers and other energies differed by a mean 0.018 eV (under 2%), and by at most 0.05 eV but for two reaction energies (0.13 and 0.28 eV), whose searches probably found different products. The other 2 weren't compared.", "In a random 44 steps with a whole barrier, a harder search from another seed moved that by a mean 0.04 eV (3%), and lowered no highest saddle by over 0.05 eV, but in two it found only a barrier 0.3 or 0.5 eV (5 or 48%) higher. Of eight with a partial or stray path, it lowered one by 1.05 eV (75% of those barriers' mean). Of 11 with no barrier, it gave a saddle in one. ", "Energies are electronic ones, extrapolated to no smearing, with no zero-point, thermal or entropy terms and no spin–orbit coupling. They hold for this slab and coverage, and the slab's size wasn't varied for this case.", "A surface that earlier steps prepared may not be in its lowest form. "], "doubts": ["Some of these results are doubtful; see the notes after them."], "reacting_bonds": {"mechanism_searched": "The reacting Sn atom and its Cl₂ are drawn away from every atom that holds them.", "where_the_product's_search_began": "directly", "bonds_to_break": ["Sn49–Si41", "Sn49–Si48"]}, "outcome": "No path for this step was found, so the barrier is unknown. The search ended thus: “The search with the potential found no path.” The product is the lowest that a separate search with the potential found, relaxed by DFT.", "values": [{"quantity": "barrier", "definition": "No path was found.", "eV": null}, {"quantity": "reaction energy", "definition": "The energy of the products apart less that of the surface before the step. It's negative where the step releases energy. The surface after is the lowest of 2 relaxed forms.", "eV": {"r²SCAN+rVV10": 0.96, "HSE06-D3(BJ)": 1.2, "rev-vdW-DF2": 0.57, "RPBE": -1.07}, "agreement": "The slab's 3 methods with dispersion agree on the sign, and span 0.63 eV, or 66% of r²SCAN+rVV10's value. RPBE, without dispersion, has the opposite sign to r²SCAN+rVV10.", "zero_point_term_to_add_eV": {"r²SCAN+rVV10": -0.08}}], "states": {"about": "All of these are r²SCAN+rVV10's, unless a key names another method. An atom's number is its place in the cell, and a bonded neighbour is any atom within about 1.3 times the sum of the covalent radii, which at a saddle can be a mere contact. Energies count from the surface before the step, with any arriving gas far away. A slab's gap and edges are those of the whole thin slab at its k-points, surface states and underside included, so they aren't the material's own. Those points omit Γ, so they can overstate even the slab's gap, and serve only to compare states. Where a molecule has no bound empty level, its LUMO is a state of its box. The dipole is the whole cell's, and is positive where its positive end is on top. Bader's charges are left out where their basins were doubtful, and on a slab with covalent bonds between like atoms, where their signs can mislead. Hirshfeld's are on another scale, and are usually several times smaller. ", "in_order": [{"state": "the surface before the step", "is": "a minimum", "energy_eV": 0.0, "lengths_Å": {"Sn49–Si41": 2.66, "Sn49–Si48": 2.59}, "bonded_neighbours_Å": {"Si41": "Si50 2.35, Si34 2.35, Si37 2.39, Sn49 2.66", "Si48": "Si36 2.34, Si56 2.34, Si33 2.39, Sn49 2.59", "Sn49": "Cl81 2.36, Cl73 2.48, Cl82 2.79, Si48 2.59, Si41 2.66"}, "hirshfeld_charges_e": {"Si41": -0.02, "Si48": -0.03, "Sn49": 0.33}, "gap_eV": {"r²SCAN+rVV10": 1.34, "HSE06-D3(BJ)": 1.77}, "band_edges_from_the_vacuum_eV": {"r²SCAN+rVV10": {"highest_filled": -6.19, "lowest_empty": -4.85}, "HSE06-D3(BJ)": {"highest_filled": -6.5, "lowest_empty": -4.74}}, "dipole_e_Å": -0.73}, {"state": "the surface after the step", "is": "a minimum", "bonded_neighbours_Å": {"Si41": "Si37 2.35, Si34 2.37, Si50 2.47", "Si48": "Si36 2.35, Si33 2.37, Si56 2.47"}, "hirshfeld_charges_e": {"Si41": 0.02, "Si48": 0.02}, "gap_eV": {"r²SCAN+rVV10": 0.99, "HSE06-D3(BJ)": 1.39}, "band_edges_from_the_vacuum_eV": {"r²SCAN+rVV10": {"highest_filled": -6.24, "lowest_empty": -5.26}, "HSE06-D3(BJ)": {"highest_filled": -6.56, "lowest_empty": -5.17}}, "dipole_e_Å": -0.61}, {"state": "the leaving gas", "is": "a molecule of SnCl₂", "bonded_neighbours_Å": {"Sn49": "Cl73 2.37, Cl81 2.37"}, "hirshfeld_charges_e": {"Sn49": 0.47}, "homo_lumo_gap_eV": {"r²SCAN+rVV10": 3.51, "HSE06-D3(BJ)": 4.14}}]}, "structures": {"about": "Positions in Å of the reacting groups and the atoms that hold them, with the vacuum along +z. The minima and saddles are r²SCAN+rVV10's. The slab is periodic in its plane, so two bonded atoms may be printed a cell apart.", "the surface before the step": "Si33 -0.01 5.40 12.50; Si34 2.73 8.19 12.39; Si36 2.73 2.73 12.24; Si37 5.33 5.45 12.33; Si41 4.09 6.88 13.79; Si48 1.36 3.88 13.74; Sn49 2.44 5.56 15.40; Si50 5.95 7.72 14.96; Si56 0.51 2.08 14.98; Cl73 0.05 5.56 16.04; Cl81 2.88 6.19 17.63; Cl82 4.30 3.73 16.38", "the surface after the step": "Si33 0.02 5.45 12.45; Si34 2.71 8.13 12.45; Si36 2.76 2.79 12.26; Si37 5.36 5.39 12.26; Si41 3.84 6.47 13.69; Si48 1.69 4.31 13.69; Si50 5.73 7.48 14.92; Si56 0.67 2.42 14.92; Cl82 4.15 3.99 16.25"}, "notes_on_the_results": {"doubts": ["The layer is crowded, with a Cl of the reacting atom 3.11 Å from another atom's, and the energies include that strain or its relief."]}, "run_times": ["r²SCAN+rVV10 relaxation in VASP, with the learned potential PET-MAD choosing the steps, 2 runs (80 atoms): 645 to 1,902 s each on 16 vCPUs (AMD EPYC).", "r²SCAN+rVV10 single point in VASP, after a rough start in RPBE, 8 runs (79 to 82 atoms): 326 to 828 s each on 32 vCPUs (AMD EPYC).", "search for the lowest product with the learned potential PET-MAD and D3(BJ), 2 runs (82 atoms): 133 to 215 s each on 16 vCPUs (AMD EPYC).", "r²SCAN+rVV10 relaxation of a molecule in VASP, with the learned potential PET-MAD choosing the steps, 2 runs (2 to 3 atoms): 92 to 189 s each on 8 vCPUs (AMD EPYC).", "r²SCAN+rVV10 single point of a molecule in VASP, after a rough start in RPBE, 2 runs (2 to 3 atoms): 130 to 224 s each on 8 vCPUs (AMD EPYC).", "r²SCAN+rVV10 relaxation in VASP, with the learned potential PET-MAD choosing the steps, 6 runs (79 to 82 atoms): 257 to 528 s each on 32 vCPUs (AMD EPYC, Intel Xeon).", "relaxations with the learned potential PET-MAD and D3(BJ) (82 atoms): 153 s on 8 vCPUs (AMD EPYC).", "search for the step's paths with the learned potential PET-MAD and D3(BJ), 2 runs (82 atoms): 499 to 1,846 s each on 16 vCPUs (AMD EPYC).", "starts for a second search with the learned potential PET-MAD and D3(BJ), 2 runs (82 atoms): 168 to 195 s each on 8 vCPUs (AMD EPYC).", "searches for saddles and their ends with a learned potential, and not DFT, 2 runs (82 atoms): 46 to 53 s each on one shared H100.", "first guesses at the step's saddles with the learned potential PET-MAD and D3(BJ) (82 atoms): 209 s on 16 vCPUs (AMD EPYC).", "relaxations with a learned potential, and not DFT (79 atoms): 5 s on one shared H100.", "checks of the proposed structures with the learned potential PET-MAD and D3(BJ) (82 atoms): 21 s on 8 vCPUs (Intel Xeon).", "rev-vdW-DF2 single point of a molecule in VASP, after a rough start in RPBE (3 atoms): 102 s on 8 vCPUs (AMD EPYC).", "RPBE single point of a molecule in VASP, after a rough start in RPBE (3 atoms): 57 s on 8 vCPUs (AMD EPYC).", "HSE06-D3(BJ) single point of a molecule in VASP, after a rough start in RPBE (3 atoms): 31 s on 8 vCPUs (AMD EPYC).", "rev-vdW-DF2 single point in VASP, after a rough start in RPBE, 2 runs (79 to 82 atoms): 331 to 487 s each on 16 vCPUs (AMD EPYC).", "RPBE single point in VASP, after a rough start in RPBE, 2 runs (79 to 82 atoms): 177 to 448 s each on 16 vCPUs (AMD EPYC).", "HSE06-D3(BJ) single point in VASP, after a rough start in RPBE, 2 runs (79 to 82 atoms): 1,159 to 1,254 s each on 32 vCPUs (AMD EPYC, Intel Xeon).", "r²SCAN+rVV10 force constants by finite differences in VASP, 2 runs (79 to 82 atoms): 3,884 to 7,186 s each on 32 vCPUs (AMD EPYC).", "r²SCAN+rVV10 force constants by finite differences in VASP (3 atoms): 461 s on 8 vCPUs (AMD EPYC)."]}